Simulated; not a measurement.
{"property": "core-level binding energies and their shifts (XPS)", "surface": "bare NiAl(110)", "species": "SF4 (sulfur tetrafluoride), after a reaction on the surface. It is split into S (bonded to the surface's Al and Ni), 2 × F (bonded to the surface's Al and Ni) and 2 × F (bonded to the surface's Al). Within the adsorbate 4 S–F bonds opened.", "structure_from": "r²SCAN+rVV10 in our DFT code relaxed it, after a search with a learned potential. That search was for the whole adsorbate and met this product on the way, so other products may lie lower, and the barrier to it wasn't calculated. In that functional it lies at -9.13 eV from the clean slab and the free adsorbate.", "series": ["Core levels of the products of the adsorption of fluorinating gases on bare NiAl(110), changing the gas", "Core levels of the products of the adsorption of compounds of S on bare NiAl(110), changing the ligands", "Core levels of the products of the adsorption of the compounds MF4 on bare NiAl(110), changing the central atom M", "Core levels of the products of the adsorption of SF4 on bare silicides and aluminides, changing the compound"], "slab": "The slab was cut from the bulk crystal, with 4 atomic layers. The lowest 2 are held at the bulk's places. Here its cell has 32 Ni, 32 Al, S and 4 F in all, on 0.92 nm², which makes 1.08 of the added species per nm².", "definition": "A binding energy is the energy that takes one electron out of that atom's core shell, with the other electrons relaxed and the nuclei held, as in the main line of an X-ray photoelectron spectrum (XPS). It counts from the Fermi level. For a shift from a gas, the clean face's work function is added. A shift is this line less the other, so that a positive one is a higher binding energy. Its initial-state part is the change in the depth of the shell's Kohn–Sham level without a hole, and its final-state part is the rest, which is negative where the hole is better screened. Satellites, multiplets and vibrations are left out.", "method": "Plane-wave PAW DFT in VASP 6.6.1, in r²SCAN, RPBE and PBEsol, all on that one structure, with a cutoff of 450 eV, real-space projectors, Gaussian smearing of 0.15 eV, a Γ-centred 3×3 mesh, and the Coulomb kernel cut off across the vacuum. The PAW files are Ni, Al_GW, S_GW and F. Each energy is the difference of two self-consistent total energies, with and without the hole (ΔSCF). The hole is spherical and has no spin, and the rest of the core is frozen. The runs have no spin. The electron goes to the Fermi level. Our own classical correction, for a charge and its mirror image with the calculated dipole, takes out the repulsion of the hole's periodic images. Charges are Bader's, from critic2, and count the hole's own. They're only a rough guide to a shift, since a hole makes its atom's basin swell, and the border between two atoms of one element moves easily. So a species' gain of Bader electrons overstates what the hole draws from the slab, most of all where its atom is bonded to the surface. A bond here is a distance within about 0.4 Å of the sum of two covalent radii.", "scale": "The calculation gives only differences, so each functional is made to match one measured line of each element, which no shift depends on: S 2p3/2 at 170.2 eV in H2S gas (as given by Jolly, 1980); F 1s at 694.31 eV in HF gas (as given by Beach, 1985); Al 2p3/2 at 72.7 eV from the Fermi level in aluminium (as given by Preobrajenski et al., 2021); Ni 2p3/2 at 852.8 eV from the Fermi level in NiAl (as given by Hsu et al., 1988).", "known_errors": "Our lab check was on faces of metals, clean and with atoms or small molecules. r²SCAN missed 19 measured shifts of the substrate's own top atoms by 0.07 eV on average, or 20% of their mean size (RPBE by 0.06 eV and PBEsol by 0.06 eV), and by 0.1 at most, and had the right sign in 15 of the 15 of 0.2 eV or more. It missed 34 binding energies by 0.20 eV on average, or 0.05% (RPBE by 0.26 eV and PBEsol by 0.27 eV), and by 0.7 at most. In a change of those from one species or surface to another it missed by 0.29 eV, or 23% of the changes' mean size. That met our own marks. It had no case like this one, with such a species on this sort of substrate, so these values' errors may be larger. The scale of Al is set in a metallic crystal, and carries over to other materials less well. On such scales r²SCAN's binding energies of gases were off from measurements by -0.1 to +0.1 eV for Sn, -1.2 to -0.3 eV for Ti, -1.1 to -0.3 eV for Cr, +0.3 to +0.4 eV for Fe and +0.2 to +0.9 eV for Co (at most 0.3%), and no other element was tested. A distance between such a line and another element's has that error too, and shifts between like compounds should be surer. On the molecules by which we chose the PAW files, r²SCAN's shifts differed on average from those of all-electron PySCF, whose whole core relaxes, by 0.29 eV for S (6%; 6 molecules; 0.05 eV in the final-state part alone), 0.03 eV for F (3%; 8 molecules; 0.01 eV in the final-state part alone), 0.15 eV for Al (6%; 6 molecules; 0.09 eV in the final-state part alone) and 0.08 eV for Ni (8%; 3 molecules; 0.23 eV in the final-state part alone). In tests on Al, Cu or Ru, a line moved by 0.02 eV on average and 0.07 at most with the holes twice as far apart, at the same coverage (6 holes, in PBEsol); by 0.01 eV on average and 0.02 at most with a finer k-mesh (6 holes, in PBEsol); by 0.04 eV on average and 0.14 at most with a cutoff of 600 eV and exact projectors (6 holes, in r²SCAN). At the top of a tall species the holes' distance moved one by 0.11 eV. No thicker slab of a metal was tested. No shift of a surface species from a free molecule was checked against measurements, and such a one also has the error of the face's vacuum level. The lines are for this coverage, and include the field of the species in the other cells. In three PBEsol tests outside metals, a quarter of the coverage moved a line by 0.14 to 0.37 eV, or 14 to 27% of the species' change to the vacuum level. A line also depends on its structure: bonds 0.02 Å shorter moved one molecule's Hf 4f by 0.22 eV.", "not_calculated": "The lines of 2 further sorts of atom in or beside the species.", "substrate": {"about": "Its own lines are of a hole in a supercell of 128 atoms of the bulk crystal, at the slab's calculated lattice. The scales' crystals have lattices of their own, so even a pure metal's line can differ a little from the one that sets its scale.", "binding_energy_eV": {"Ni 2p3/2": {"r²SCAN": 852.87, "RPBE": 852.87, "PBEsol": 852.87}, "Al 2p3/2": {"r²SCAN": 72.42, "RPBE": 72.48, "PBEsol": 72.46}}, "clean_face's_work_function_eV": {"r²SCAN": 4.83, "RPBE": 4.62, "PBEsol": 4.81}, "work_function_with_the_species_in_r²SCAN_eV": 5.41}, "lines": [{"line": "S 2p3/2", "atom": "S1", "which_is": "S, bonded to 2 Ni and 2 Al of the surface", "atoms_like_it_with_itself": 1, "bond_lengths_ang": {"surface Ni": [2.29, 2.29], "surface Al": [2.31, 2.42]}, "height_over_the_clean_face's_outermost_heavy_atom_ang": 1.4, "binding_energy_eV": {"r²SCAN": 161.35, "RPBE": 161.46, "PBEsol": 161.56}, "shifts": [{"from": "free SF4's S bonded to 4 F", "eV": {"r²SCAN": -11.22, "RPBE": -10.92, "PBEsol": -10.68}, "initial-state_part_in_r²SCAN_eV": -6.66, "final-state_part_in_r²SCAN_eV": -4.56}], "in_r²SCAN": {"bader_charge_without_and_with_the_hole_e": [-1.09, -0.79], "species'_gain_of_bader_electrons_with_the_hole": 0.71, "correction_for_the_hole's_images_already_included_eV": 0.0}}, {"line": "F 1s", "atom": "F2", "which_is": "F, bonded to Al and Ni of the surface", "atoms_like_it_with_itself": 2, "bond_lengths_ang": {"surface Al": [1.73], "surface Ni": [2.16]}, "height_over_the_clean_face's_outermost_heavy_atom_ang": 1.4, "binding_energy_eV": {"r²SCAN": 684.17, "RPBE": 684.13, "PBEsol": 684.23}, "shifts": [{"from": "free SF4's F bonded to S (the mean of 4 such atoms, at 693.94 eV in r²SCAN, which lie from 692.80 to 695.08)", "eV": {"r²SCAN": -4.94, "RPBE": -4.96, "PBEsol": -4.84}, "initial-state_part_in_r²SCAN_eV": -1.84, "final-state_part_in_r²SCAN_eV": -3.1}], "in_r²SCAN": {"bader_charge_without_and_with_the_hole_e": [-0.84, -0.09], "species'_gain_of_bader_electrons_with_the_hole": 0.35, "correction_for_the_hole's_images_already_included_eV": -0.01}}, {"line": "F 1s", "atom": "F3", "which_is": "F, bonded to Al of the surface", "atoms_like_it_with_itself": 1, "bond_lengths_ang": {"surface Al": [1.73]}, "height_over_the_clean_face's_outermost_heavy_atom_ang": 1.4, "binding_energy_eV": {"r²SCAN": 684.06, "RPBE": 684.04, "PBEsol": 684.14}, "shifts": [{"from": "free SF4's F bonded to S (the mean of 4 such atoms, at 693.94 eV in r²SCAN, which lie from 692.80 to 695.08)", "eV": {"r²SCAN": -5.05, "RPBE": -5.06, "PBEsol": -4.94}, "initial-state_part_in_r²SCAN_eV": -1.98, "final-state_part_in_r²SCAN_eV": -3.07}], "in_r²SCAN": {"bader_charge_without_and_with_the_hole_e": [-0.84, -0.09], "species'_gain_of_bader_electrons_with_the_hole": 0.33, "correction_for_the_hole's_images_already_included_eV": -0.02}}, {"line": "F 1s", "atom": "F4", "which_is": "F, bonded to 2 Al of the surface", "atoms_like_it_with_itself": 1, "bond_lengths_ang": {"surface Al": [1.82, 1.94]}, "height_over_the_clean_face's_outermost_heavy_atom_ang": 1.5, "binding_energy_eV": {"r²SCAN": 684.98, "RPBE": 684.92, "PBEsol": 685.01}, "shifts": [{"from": "free SF4's F bonded to S (the mean of 4 such atoms, at 693.94 eV in r²SCAN, which lie from 692.80 to 695.08)", "eV": {"r²SCAN": -4.14, "RPBE": -4.17, "PBEsol": -4.06}, "initial-state_part_in_r²SCAN_eV": -1.03, "final-state_part_in_r²SCAN_eV": -3.11}], "in_r²SCAN": {"bader_charge_without_and_with_the_hole_e": [-0.91, -0.14], "species'_gain_of_bader_electrons_with_the_hole": 0.29, "correction_for_the_hole's_images_already_included_eV": -0.01}}, {"line": "Al 2p3/2", "atom": "Al5", "which_is": "surface Al bonded to 6 Ni and Al, and to 2 F of the species", "atoms_like_it_with_itself": 1, "bond_lengths_ang": {"Ni": [2.44, 2.5, 2.57, 2.61, 2.74, 2.8], "Al": [2.74], "species F": [1.73, 1.94]}, "height_over_the_clean_face's_outermost_heavy_atom_ang": 0.3, "binding_energy_eV": {"r²SCAN": 73.39, "RPBE": 73.41, "PBEsol": 73.35}, "shifts": [{"from": "the substrate's own line", "eV": {"r²SCAN": 0.96, "RPBE": 0.93, "PBEsol": 0.89}, "initial-state_part_in_r²SCAN_eV": 0.78, "final-state_part_in_r²SCAN_eV": 0.18}], "in_r²SCAN": {"bader_charge_without_and_with_the_hole_e": [2.05, 1.13], "correction_for_the_hole's_images_already_included_eV": 0.0}}, {"line": "Ni 2p3/2", "atom": "Ni6", "which_is": "surface Ni bonded to 6 Al and 4 Ni, and to F of the species", "atoms_like_it_with_itself": 2, "bond_lengths_ang": {"Al": [2.31, 2.41, 2.42, 2.46, 2.56, 2.74], "Ni": [2.72, 2.72, 2.75, 2.99], "species F": [2.18]}, "height_over_the_clean_face's_outermost_heavy_atom_ang": -0.2, "binding_energy_eV": {"r²SCAN": 852.29, "RPBE": 852.29, "PBEsol": 852.3}, "shifts": [{"from": "the substrate's own line", "eV": {"r²SCAN": -0.58, "RPBE": -0.58, "PBEsol": -0.58}, "initial-state_part_in_r²SCAN_eV": -0.53, "final-state_part_in_r²SCAN_eV": -0.05}], "in_r²SCAN": {"bader_charge_without_and_with_the_hole_e": [-1.31, -0.6], "range_of_the_like_atoms'_initial-state_shifts_from_this_one_eV": [0.0, 0.14], "correction_for_the_hole's_images_already_included_eV": 0.0}}, {"line": "Al 2p3/2", "atom": "Al7", "which_is": "surface Al bonded to 6 Ni and 3 Al, and to F and S of the species", "atoms_like_it_with_itself": 1, "bond_lengths_ang": {"Ni": [2.47, 2.5, 2.54, 2.56, 2.62, 2.67], "Al": [2.86, 2.94, 2.98], "species F": [1.73], "species S": [2.42]}, "height_over_the_clean_face's_outermost_heavy_atom_ang": 0.1, "binding_energy_eV": {"r²SCAN": 73.31, "RPBE": 73.32, "PBEsol": 73.26}, "shifts": [{"from": "the substrate's own line", "eV": {"r²SCAN": 0.89, "RPBE": 0.85, "PBEsol": 0.81}, "initial-state_part_in_r²SCAN_eV": 0.67, "final-state_part_in_r²SCAN_eV": 0.22}], "in_r²SCAN": {"bader_charge_without_and_with_the_hole_e": [2.05, 0.97], "correction_for_the_hole's_images_already_included_eV": 0.0}}, {"line": "Ni 2p3/2", "atom": "Ni8", "which_is": "surface Ni bonded to 6 Al and 3 Ni, and to S of the species", "atoms_like_it_with_itself": 2, "bond_lengths_ang": {"Al": [2.33, 2.4, 2.41, 2.49, 2.5, 2.53], "Ni": [2.71, 2.74, 2.76], "species S": [2.29]}, "height_over_the_clean_face's_outermost_heavy_atom_ang": -0.2, "binding_energy_eV": {"r²SCAN": 852.66, "RPBE": 852.67, "PBEsol": 852.67}, "shifts": [{"from": "the substrate's own line", "eV": {"r²SCAN": -0.21, "RPBE": -0.2, "PBEsol": -0.2}, "initial-state_part_in_r²SCAN_eV": -0.3, "final-state_part_in_r²SCAN_eV": 0.09}], "in_r²SCAN": {"bader_charge_without_and_with_the_hole_e": [-1.5, -0.77], "correction_for_the_hole's_images_already_included_eV": 0.0}}], "agreement_of_the_functionals": {"shifts_whose_sign_they_agree_on": 8, "shifts_whose_sign_they_disagree_on": 0, "their_mean_span": "0.13 eV, or 4% of the shifts' mean size"}, "clean_face's_top_atoms'_binding_energies_in_r²SCAN_eV": ["Al bonded to 6 Ni and 4 Al, 0.0 Å deep: 72.25", "Ni bonded to 6 Al and 4 Ni, 0.2 Å deep: 852.50", "Al bonded to 8 Ni and 6 Al, 2.1 Å deep: 72.27", "Ni bonded to 8 Al and 6 Ni, 2.1 Å deep: 852.83"], "structure": {"about": "In Å, with z along the outward normal. The atoms with lines are numbered, and the rest of the species and the slab's nearest atoms follow.", "cell_ang": [[11.43, 0.0, 0.0], [-5.715, 8.082, 0.0], [0.0, 0.0, 18.0]], "atoms": ["S1 0.00 0.00 0.00", "F2 -0.47 -3.12 -0.04", "F3 2.26 -3.04 -0.01", "F4 1.19 -6.11 0.05", "Al5 2.73 -6.31 -1.09", "Ni6 4.43 -4.23 -1.64", "Al7 0.00 -2.03 -1.30", "Ni8 1.64 -0.17 -1.59", "F 3.72 -5.43 0.02", "Al 2.98 -2.15 -1.31", "Al -0.01 -6.29 -1.31", "Ni -1.44 -4.27 -1.60", "Ni 1.45 -4.18 -1.73", "Ni -1.63 -0.20 -1.59", "Al 5.75 -4.26 -3.54", "Al 0.08 1.81 -1.43", "Al 2.92 -0.19 -3.54", "Al 2.94 1.84 -1.40", "Al 5.77 -2.24 -1.40", "Al 2.90 -4.24 -3.51", "Al 0.02 -0.18 -3.49", "Ni 1.40 -8.35 -1.68", "Ni -1.38 -2.20 -3.44", "Ni 1.45 -2.18 -3.41", "Ni 1.46 -6.23 -3.37", "Ni 4.28 -6.28 -3.43", "Ni 4.31 -2.24 -3.49", "Ni 4.38 -0.20 -1.63", "Ni 7.18 -4.27 -1.63", "Ni 1.47 1.81 -3.51", "Al 2.78 -10.31 -1.46", "Al 0.02 -4.22 -3.52", "Al -2.86 -0.20 -3.55"]}, "run_times": ["the ground state of a slab in VASP, in PBEsol and then RPBE and then r²SCAN (69 atoms): 1,044 s on 16 vCPUs (Intel Xeon).", "a core hole of a slab in VASP, in PBEsol and then RPBE and then r²SCAN, 8 runs (69 atoms): 589 to 1,296 s each on 16 vCPUs (AMD EPYC, Intel Xeon)."]}